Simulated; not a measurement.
{"formula": "Eu2Pt4AlSi3", "space_group": "P-4m2", "property": "electric field gradients and quadrupole couplings", "method": {"name": "r²SCAN", "program": "our DFT code", "known_error": "In our tests on 74 crystals, none a known magnet or with a U, 83 quadrupole couplings lay typically 10% from the measured ones, but small ones can be far off, and in four salts with nearly degenerate d orbitals Fe's Mössbauer splittings were mostly 1.6 to 3 times too large."}, "notes": ["The gradients are for atoms at rest. Vzz is the tensor's principal value of largest size. A coupling is the size of eQVzz/h, for the isotope's tabulated quadrupole moment Q (Stone, IAEA, INDC(NDS)-0833, 2021). A site's number counts its element's sites in the structure's order. The gradients are calculated with harder PAW data than usual, which can change the gradients at elements other than Pt by about a tenth.", "Spin–orbit coupling is left out, which can move the gradients at and beside Eu and Pt. In our tests it moved some heavy elements' by next to nothing, and Bi's in Bi₂Se₃ by over half.", "We haven't compared a gradient at Eu with measurement, so the known error doesn't cover it.", "The gradients are those of the magnetic state, whose order, uneven filling of the orbitals or slight distortion can give a site a gradient or an asymmetry that the structure's symmetry forbids. Where it makes a site's atoms differ, the largest is given. An NQR line leaves out the hyperfine field of that order, which would split it.", "The remaining notes are on the crystal's structure and ground state.", "r²SCAN puts Eu's filled 4f levels too high, which narrows the gap of a compound of divalent Eu or closes it, and its volume can be 5% too small. It also binds trivalent Eu too weakly, by about 0.6 eV for each Eu atom beyond its usual error, in our test against measurement.", "r²SCAN can choose the wrong magnetic order in a metal."], "caution": "Some of these results are doubtful; see the notes after them.", "values": {"sites": {"Eu": {"Vzz_1e21_V_per_m2": 6.63, "asymmetry": 0.23, "isotope": "151Eu", "quadrupole_coupling_size_MHz": 145, "highest_NQR_line_MHz": 42.9}, "Al": {"Vzz_1e21_V_per_m2": -1.14, "asymmetry": 0.04, "isotope": "27Al", "quadrupole_coupling_size_MHz": 4.05, "highest_NQR_line_MHz": 1.22}, "Si1": {"Vzz_1e21_V_per_m2": -1.09, "asymmetry": 0.06}, "Si2": {"Vzz_1e21_V_per_m2": -1.04, "asymmetry": 0.26}}}, "structure": {"cell": {"a": 4.228, "c": 10.086}, "sites": [["Eu", "2g", 0, 0.5, 0.2506], ["Pt", "1a", 0, 0, 0], ["Pt", "1b", 0.5, 0.5, 0], ["Pt", "2g", 0, 0.5, 0.632], ["Al", "1c", 0.5, 0.5, 0.5], ["Si", "1d", 0, 0, 0.5], ["Si", "2g", 0, 0.5, 0.871]], "relaxed_in": "r²SCAN", "starting_structure": "a guess, made by putting other elements into another crystal's structure, and relaxing or resizing it with learned potentials"}, "ground_state": {"method": "r²SCAN", "program": "our DFT code", "energy_above_hull_meV_per_atom": 5, "magnetic_order": "antiferromagnetic"}, "notes_on_the_results": {"notes": ["At Pt1, a coarser mesh of k-points changes the gradient by 7%.", "At Pt2, a coarser mesh of k-points changes the gradient by 19%.", "By Löwdin's projections, Pt1's d orbitals hold 8.98 electrons, and dxy + dx²−y² − (dxz + dyz)/2 − dz² is −0.05, with z along the axis of Vzz; Pt2's d orbitals hold 8.97 electrons, and dxy + dx²−y² − (dxz + dyz)/2 − dz² is −0.03, with z along the axis of Vzz; Pt3's d orbitals hold 8.98 electrons, and dxy + dx²−y² − (dxz + dyz)/2 − dz² is −0.03, with z along the axis of Vzz. These counts move charge from anions to cations, so they compare only between sites with like neighbours, and to about 0.03 electron. A positive imbalance makes Vzz more positive, but uneven p orbitals, which aren't counted, often outweigh it.", "The gradient at Pt1, Pt2 and Pt3 is what is left of large parts that cancel. In our repeats of gradients over 0.3 × 10²¹ V/m² that passed our other checks, our DFT code's and VASP's sizes differed by over a quarter at 3 of 36 sites of Pd and 12 of 55 of Pt.", "At Eu, Al, Si1 and Si2, a coarser mesh of k-points may change the gradient by up to a quarter, or by 0.04 × 10²¹ V/m² where it is small.", "The remaining notes are on the crystal's structure and ground state.", "Spin–orbit coupling takes the ground state's density of states at the Fermi level from 0.76 to 0.96 per eV per atom. So large a change may come from a sharp peak, and is then unreliable."]}, "run_times": {"this_property": ["Our DFT code, r²SCAN single point with electric field gradients, 2 runs (20 atoms, spin-polarised, 800 eV cutoff): 4.4 min (294 k-points) and 9.5 min (512 k-points) on 16 vCPUs (Intel Xeon).", "Our DFT code, r²SCAN single point (20 atoms, 288 k-points, spin-polarised): 80 s on 16 vCPUs (AMD EPYC).", "Together these used 4.1 vCPU-hours."]}}